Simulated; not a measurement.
{"material": "amorphous Hf₇₀Sr₁₉Zr₁₁ oxide", "nominal_atomic_percent": {"Hf": 24.91, "O": 64.41, "Sr": 6.76, "Zr": 3.91}, "how_its_cells_were_made": "The learned potential PET-MAD-S 1.6 cooled 6 melts of about 101 atoms (starting temperature 4000 to 4500 K) at 88 to 99 K/ps, with its pressure corrected to DFT's, to 45% of their starting temperature, and then to 300 K in a few ps. VASP, in r²SCAN+rVV10 without spin, then relaxed each glass's atoms and volume at 0 K. Springs kept the hot anions from pairing. So fast a quench leaves more disorder than a real glass has, and the composition may really crystallise or unmix.", "cell": "Number 5 of 6. One cell's values scatter about the glass's.", "atoms_in_the_cell": {"Hf": 25, "O": 65, "Sr": 7, "Zr": 4}, "structure": {"method": "A learned potential's quench, last relaxed in r²SCAN+rVV10 by our DFT code.", "cubic_cell_side_angstrom": 11.107, "positions_angstrom": {"Hf": [[1.23, 6.91, 6.7], [8.36, 7.76, 10.5], [8.58, 11.04, 10.2], [6.98, 8.46, 3.09], [7.35, 0.03, 6.63], [5.47, 2.68, 7.46], [3.99, 7.46, 4.89], [1.37, 9.19, 3.56], [0.39, 2.37, 10.16], [10.32, 4.66, 0.95], [4.79, 5.94, 9.92], [2.95, 4.41, 5.2], [10.73, 1.17, 7.3], [5.7, 1.75, 4.34], [10.37, 3.27, 4.44], [3.74, 8.24, 0.94], [1.62, 6.14, 2.59], [2.22, 1.39, 4.41], [6.71, 4.76, 4.57], [6.05, 2.59, 10.31], [5.86, 10.85, 1.13], [2.65, 3.77, 8.44], [9.03, 10.73, 4.01], [1.99, 10.13, 6.75], [0.31, 0.53, 1.76]], "O": [[7.7, 5.84, 5.99], [9.92, 2.77, 6.31], [2.95, 10.61, 8.57], [5.51, 0.88, 6.32], [10.04, 1.29, 9.28], [3.22, 8.32, 6.52], [8.32, 4.5, 1.11], [3.06, 7.89, 3.07], [7.08, 3.19, 8.69], [7.0, 9.29, 7.1], [10.52, 6.32, 6.41], [1.28, 5.01, 0.94], [2.1, 6.34, 4.89], [0.97, 2.51, 8.19], [7.25, 1.21, 0.16], [6.16, 3.38, 3.14], [7.66, 10.37, 2.48], [11.0, 4.41, 9.97], [0.88, 7.49, 8.66], [10.92, 4.88, 2.97], [4.66, 6.42, 1.03], [5.38, 9.01, 1.99], [1.57, 9.98, 1.73], [5.58, 4.21, 0.23], [1.82, 7.45, 0.69], [10.05, 1.62, 3.41], [7.54, 0.89, 4.62], [3.01, 4.86, 3.2], [7.88, 7.55, 1.44], [7.08, 9.65, 10.71], [8.22, 7.14, 8.43], [3.59, 3.07, 6.79], [5.83, 8.18, 4.86], [4.7, 1.48, 0.42], [2.06, 5.1, 7.05], [0.78, 8.78, 5.76], [3.96, 7.78, 10.12], [4.75, 5.6, 5.27], [6.77, 6.32, 3.24], [7.65, 0.5, 8.45], [9.37, 11.0, 6.13], [10.95, 10.49, 3.48], [0.36, 10.41, 7.92], [5.34, 0.59, 2.83], [2.51, 2.71, 10.25], [1.22, 0.84, 6.1], [8.63, 4.17, 4.11], [9.84, 11.09, 0.69], [1.29, 0.66, 10.93], [0.31, 7.58, 3.15], [10.08, 6.62, 11.02], [8.54, 8.83, 4.45], [9.47, 9.28, 9.7], [4.13, 10.17, 0.07], [5.34, 6.79, 8.13], [4.91, 1.4, 9.01], [4.68, 4.04, 8.89], [2.75, 5.41, 9.68], [10.58, 2.65, 0.89], [6.38, 3.24, 5.81], [2.66, 10.48, 4.67], [1.28, 3.23, 4.85], [1.78, 1.67, 2.54], [3.8, 2.52, 4.35], [6.76, 6.46, 10.47]], "Sr": [[8.15, 2.31, 2.11], [3.47, 3.33, 1.52], [0.71, 9.52, 10.26], [9.09, 4.69, 7.84], [9.79, 8.76, 7.27], [5.07, 9.39, 8.84], [9.54, 6.58, 4.2]], "Zr": [[3.3, 0.73, 10.2], [6.67, 5.71, 1.28], [1.06, 6.27, 10.31], [6.79, 7.28, 6.98]]}}, "density": {"method": "The volume that VASP's r²SCAN+rVV10 gave after the learned potential's quench.", "known_error": "It was 4% from the measured density (root mean square) in 45 oxide glasses and dense films.", "g_per_cm3": 7.85}, "thermal_conductivity": {"method": "Calculated by the harmonic theory of Allen and Feldman, in r²SCAN+rVV10 without spin, by our plane-wave PAW DFT code. That relaxed the cell's atoms again at its volume, to 0.003 eV/Å, and found its force constants by perturbation theory, at 500 eV and Γ. They were interpolated to 4×4×4 wavevectors, with the long-ranged forces of the Born charges. A mode's diffusivity sums its couplings to the others by the heat flux, and we gave that sum's delta function a Gaussian's standard deviation of 1 meV, which is four spacings of the lower half of the modes. The modes have Bose–Einstein statistics, and the structure is frozen at every temperature. Anharmonicity, the long free paths of sound waves, any electrons' heat and a film's interfaces are left out.", "known_error": "It usually reads low, and it failed its check on films. For about 55 bulk oxide glasses at room temperature, it gave a median 0.8 of the measured value, and 0.65 to 1.1 for eight in ten. About a quarter of those were measured as diffusivities, which we multiplied by our own heat capacities. For 19 oxide and nitride films the median was 0.8 too, but that range was 0.5 to 1.6, and it predicted the changes between one laboratory's films no better than assuming none. In–Zn and In–Ga–Zn oxides read 0.45 to 0.75, and no oxide of Hf or Zr could be checked. Other temperatures are nearly unchecked, and the cold values can be much lower still, as Si₃N₄'s was at 100 K.", "at_300_k_w_per_m_k": 0.78, "along_x_y_and_z_at_300_k_w_per_m_k": [0.743, 0.792, 0.804], "by_temperature_w_per_m_k": {"100 K": 0.4, "150 K": 0.542, "200 K": 0.648, "250 K": 0.725, "300 K": 0.78, "400 K": 0.848, "500 K": 0.886, "600 K": 0.909}}, "dielectric_response": {"method": "Perturbation theory in r²SCAN+rVV10 by our DFT code, on a shifted 2×2×2 mesh, with the ions' part from the harmonic modes at Γ. One soft mode can dominate that part in a cell.", "known_error": "These weren't themselves checked against measurements. In 356 oxide cells both constants were a median 2% above those of a method in VASP, whose static constant erred by about 25% against measured oxides. That one was 1.6 to 1.8 times too high for five of nine films with much La or Zr, and only 0.4 to 0.6 of the four highest measured constants, those of Nb₂O₅, SrTa₂O₆, LaLuO₃ and a bismuth borate.", "electronic_dielectric_constant": 4.07, "static_dielectric_constant": 17.6, "mean_born_charges_e": {"Hf": 4.87, "O": -2.46, "Sr": 2.58, "Zr": 5.0}}, "run_times": ["r²SCAN+rVV10 relaxation, perturbation theory with a field and Allen–Feldman sums in our DFT code (101 atoms): 984 s on 16 vCPUs (AMD EPYC)."]}